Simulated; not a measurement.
{"subject": "Diffusion of one Mg adatom on bare InAs(110)", "series": ["Adatoms on bare InAs(110), in which the adatom changes", "Mg adatoms on bare faces of compounds and semiconductors, in which the substrate changes"], "substrate": "The cell has In₃₀As₃₀ and one adatom, in 12.90 × 12.16 Å at 90°, and is 24.6 Å high. The slab was cut from the bulk crystal, with 5 atomic layers and a bare, relaxed back. The lowest 2 are held. Its lattice constants are r²SCAN+rVV10's. The clean slab was relaxed in each semilocal method, also from one random shake, which found nothing lower by over 0.02 eV.", "method": {"r²SCAN+rVV10": "Plane-wave PAW in the DFT code, with a cutoff of 450 eV (the middle of a smooth one), 2 × 2 k-points shifted off Γ, Gaussian smearing of 0.01 eV extrapolated to zero, and a dipole correction. Spin is collinear, with a free moment. Each site and saddle is converged to 0.03 eV/Å on DFT's own forces, and each saddle's DFT curvature along its path is negative or nearly zero, unless a doubt says otherwise. Forces had an SCF tolerance of 1e-6 eV an atom, which is looser than the default. Each energy had the default, and the program's search for lower electronic states.", "rev-vdW-DF2": "Converged in the same way in the same cell, with a cutoff of 420 eV. Its points began at r²SCAN+rVV10's, and it had no search of its own for other sites or paths.", "PBEsol": "Converged in the same way in the same cell, with a cutoff of 420 eV. r²SCAN+rVV10's points didn't give its barriers, so it had a search of its own, from those paths.", "HSE06+D3(BJ)": "Single points on r²SCAN+rVV10's structures, at 420 eV, with the search for lower electronic states. D3 has its published weights, under which its coefficients can jump along a path, so the barriers are HSE06's without it. Only each route's highest saddle was repeated.", "search": "The learned potential PET-MAD-S v1.6.0 and then PET-OMAD-S v1.0.0, corrected to this case's 76 r²SCAN+rVV10 points, proposed the structures. From 16 unlike places it found 2 sites and traced 3 paths between sites. Exchange with the surface's atoms isn't covered. Every energy here is DFT's, but which sites a saddle joins, and the stability of each point in other directions, rest on that corrected potential. Further rounds let routes stop at minima beneath the surface that lie above the lowest site, but DFT converged no lower route, so the sites and routes are the earlier rounds'.", "left_out": "The energies have no zero-point or thermal part, and no spin–orbit coupling. The cell is neutral, and the surface has no defects but those named."}, "known_errors": ["Against 87 measured barriers on flat faces, mostly of metals, r²SCAN+rVV10's median error is 26% (0.08 eV), more often too high than too low, which misses our mark of 20%. Between cases that share an adatom or a substrate and differ by over 0.1 eV, it has the right order in 169 of 186 pairs, with a mean error of 47% of the mean difference. The measurements have errors too, and those of different laboratories sometimes differ severalfold. Only 9 of them aren't on metals (Ge(001), Si(001), TiO2(110), graphene), and there the median error is 31% (0.09 eV), or 26% in PBEsol.", "Against 26 measured adsorption energies of metal atoms, nearly all on metals, r²SCAN+rVV10's median error is 26% (0.53 eV; always guessing the measured median gives 15%), and it binds too strongly in 21. That misses our mark of 10%.", "A harder search from other starts, begun on another potential, was made for 19 random cases of this sort (4 slower ones, on the less symmetric faces above all, had not ended, and may do worse). It changed 1 of 18 barriers by over 0.03 eV (+0.12 eV), and 3 more had a value in only one of the searches. Rearranged structures are only met by chance, and it met one over 0.1 eV below the usual search's lowest in 4 of those cases. In one its lowest site was 0.1 eV (3%) lower.", "Thicker or wider slabs of this sort weren't tried with an adatom."], "meanings": "An adsorption energy is from the clean slab and the free atom, and is negative where the atom binds. A barrier for hopping is the highest saddle on the lowest route that was found from the adatom's lowest site to a copy of it, less that site's energy. A structure counts as rearranged, and not as a site, if an atom of the slab has left its place, or if the adatom lies over 2 Å below where it would touch the slab from above (by covalent radii).", "doubts": ["Some of these results are doubtful; see the notes after them."], "energies_eV": {"barrier for hopping, in the easiest direction": {"r²SCAN+rVV10": 0.699, "rev-vdW-DF2": 0.63, "PBEsol": 0.65, "HSE06": 0.73}, "barrier for hopping, in any other direction": {"r²SCAN+rVV10": 1.196, "rev-vdW-DF2": 0.99, "PBEsol": 1.071, "HSE06": 1.093}, "adsorption energy": {"r²SCAN+rVV10": -1.674, "rev-vdW-DF2": -1.349, "PBEsol": -1.567, "HSE06+D3(BJ)": -1.62}, "adsorption energy in the rearranged structure": {"r²SCAN+rVV10": -1.959}}, "agreement_between_methods": ["The barrier for hopping spans 0.100 eV among these 4 methods, or 15% of their mean size.", "The adsorption energy spans 0.325 eV among these 4 methods, or 21% of their mean size.", "They agree on the sign of each energy that more than one of them gives."], "rates_per_second": {"about": "At 25, 100, 250 and 400 °C, for crossing one copy of that saddle from the site that its barrier counts from, by transition-state theory with no tunnelling or recrossing. Every method takes r²SCAN+rVV10's prefactors, which treat the adatom alone, on a held slab, as a quantum harmonic oscillator. The prefactors haven't been checked against measurements, and an error of 0.1 eV in a barrier changes a rate 49-fold at 25 °C and 5.6-fold at 400 °C.", "hopping, in the easiest direction": {"prefactor": "5.7e12, 5.6e12, 5.6e12, 5.5e12 (from vibrations of 3.4, 4.5 and 7.4 THz at the site, and 3.2 and 6.3 THz across the saddle)", "r²SCAN+rVV10": "8.7e0, 2.0e3, 1.0e6, 3.2e7", "rev-vdW-DF2": "1.3e2, 1.7e4, 4.7e6, 1.1e8", "PBEsol": "5.9e1, 9.4e3, 3.0e6, 7.5e7", "HSE06": "2.6e0, 7.8e2, 5.2e5, 1.9e7", "fastest_over_slowest": "49, 22, 9.2, 5.6"}, "hopping, in any other direction": {"prefactor": "9.8e12, 9.6e12, 9.4e12, 9.4e12 (from vibrations of 3.4, 4.5 and 7.4 THz at the site, and 2.4 and 5.0 THz across the saddle)", "r²SCAN+rVV10": "6.0e-8, 6.7e-4, 2.8e1, 1.0e4", "rev-vdW-DF2": "1.8e-4, 4.1e-1, 2.7e3, 3.6e5", "PBEsol": "7.7e-6, 3.3e-2, 4.5e2, 9.0e4", "HSE06": "3.3e-6, 1.7e-2, 2.8e2, 6.1e4", "fastest_over_slowest": "3.0e3, 6.1e2, 96, 35"}}, "routes_in_r²SCAN+rVV10": {"barrier for hopping, in the easiest direction": "The route runs along the [1-10] chains. On the corrected potential the route has 1 move, of 4.3 Å, and advances by (4.3, 0.0) Å.", "barrier for hopping, in any other direction": "The route runs across the [1-10] chains. On the corrected potential the route has 2 moves, of 1.8 and 4.5 Å, and advances by (0.0, -6.1) Å."}, "sites_and_saddles_in_r²SCAN+rVV10": {"lowest site": {"nearest_neighbours_A": "2 As at 2.75, 1 In at 2.78", "height_over_the_clean_slab's_outermost_atom_A": 0.55, "most_displaced_atom_of_the_slab": "In, by 0.84 Å", "adatom's_Bader_charge_e": 1.39, "adatom's_Hirshfeld_moment_muB": 0.0, "highest_filled_and_lowest_empty_level_at_the_sampled_k_points_from_the_vacuum_eV": {"r²SCAN+rVV10": [-4.75, -3.57], "HSE06+D3(BJ)": [-4.85, -3.42]}, "atoms_around_the_adatom_A": "Mg 0.00 0.00 0.00; As 2.05 -1.71 -0.66; As -2.05 -1.71 -0.66; In 0.00 2.73 -0.54; As 0.00 1.30 -2.93; In 0.00 -3.14 -1.40; In -2.08 -0.31 -2.99; In 2.08 -0.31 -2.99"}, "saddle of the hop in the easiest direction": {"energy_over_the_lowest_site_eV": 0.699, "nearest_neighbours_A": "1 As at 2.66, 1 In at 3.03, 1 In at 3.20, 1 In at 3.30", "height_over_the_clean_slab's_outermost_atom_A": 0.52, "most_displaced_atom_of_the_slab": "In, by 0.43 Å", "adatom's_Bader_charge_e": 1.08, "adatom's_Hirshfeld_moment_muB": 0.06, "highest_filled_and_lowest_empty_level_at_the_sampled_k_points_from_the_vacuum_eV": {"r²SCAN+rVV10": [-4.58, -3.92], "HSE06+D3(BJ)": [-4.62, -3.79]}, "adatom's_rough_share_of_the_motion_along_the_path": 0.51, "atoms_around_the_adatom_A": "Mg 0.00 0.00 0.00; As 0.09 -2.57 -0.70; In -1.99 2.11 -0.88; In 2.14 2.17 -0.98; In 0.07 -1.22 -3.07; As -2.04 0.37 -2.92; As 2.20 0.35 -2.92; As 0.08 3.73 -0.51"}, "saddle of the hop in another direction": {"energy_over_the_lowest_site_eV": 1.196, "nearest_neighbours_A": "1 As at 2.83, 1 In at 2.85", "height_over_the_clean_slab's_outermost_atom_A": 2.1, "most_displaced_atom_of_the_slab": "In, by 0.44 Å", "adatom's_Bader_charge_e": 0.74, "adatom's_Hirshfeld_moment_muB": 0.32, "highest_filled_and_lowest_empty_level_at_the_sampled_k_points_from_the_vacuum_eV": {"r²SCAN+rVV10": [-4.4, -3.46], "HSE06+D3(BJ)": [-4.55, -3.27]}, "adatom's_rough_share_of_the_motion_along_the_path": 0.88, "atoms_around_the_adatom_A": "Mg 0.00 0.00 0.00; As 1.70 0.60 -2.18; In -0.44 -0.96 -2.65; As -2.47 0.65 -2.11; In 3.95 -0.55 -2.81; In 1.78 2.01 -4.43"}, "rearranged structure": {"energy_over_the_lowest_site_eV": -0.285, "nearest_neighbours_A": "2 As at 2.58, 1 As at 2.63, 1 In at 3.24", "height_over_the_clean_slab's_outermost_atom_A": -0.6, "most_displaced_atom_of_the_slab": "In, by 3.22 Å, with its neighbours 1 As at 2.99, 1 As at 3.00, 1 As at 3.20, 1 Mg at 3.24, 1 In at 3.71, 2 In at 3.83 Å", "adatom's_Bader_charge_e": 1.54, "adatom's_Hirshfeld_moment_muB": 0.0, "highest_filled_and_lowest_empty_level_at_the_sampled_k_points_from_the_vacuum_eV": {"r²SCAN+rVV10": [-5.14, -3.57]}, "atoms_around_the_adatom_A": "Mg 0.00 0.00 0.00; As 2.16 1.24 0.67; As -2.17 1.23 0.67; As 0.00 -1.99 -1.73; In -0.01 -2.96 1.32; In 2.17 2.41 -1.66; In -2.18 2.41 -1.66; In 0.00 -0.51 -3.94"}}, "in_the_other_searches": {"PBEsol": {"lowest site": {"nearest_neighbours_A": "2 As at 2.76, 1 In at 2.79", "size_of_the_adatom's_moment_muB": 0.0}, "saddle of the easiest hop": {"nearest_neighbours_A": "1 As at 2.70, 2 In at 3.15, 1 In at 3.29", "size_of_the_adatom's_moment_muB": 0.0}}}, "clean_surface": {"band_edges_on_a_Γ_centred_2x2_mesh_from_the_vacuum_eV": {"r²SCAN+rVV10": [-5.1, -4.14], "HSE06+D3(BJ)": [-5.23, -3.97]}, "the_same_at_the_k_points_of_the_adatom's_runs,_which_can_miss_the_edges": {"r²SCAN+rVV10": [-5.4, -3.71], "HSE06+D3(BJ)": [-5.54, -3.54]}}, "free_atom": {"moment_muB": {"r²SCAN+rVV10": 0.0, "rev-vdW-DF2": 0.0, "PBEsol": 0.0, "HSE06+D3(BJ)": 0.0}}, "notes_on_the_results": {"doubts": ["The search met a structure in which the atom has gone beneath the surface, or displaced or reacted with its atoms, and which is 0.28 eV lower in r²SCAN+rVV10. So any barriers are those of a metastable adatom, and the barrier to that structure, which wasn't calculated, may be lower."]}, "run_times": ["r²SCAN+rVV10 relaxation of a clean slab (60 atoms): 108 s on 16 vCPUs (AMD EPYC).", "search for sites and paths on the learned potential PET-MAD-S v1.6.0 (61 atoms): 78 s on 8 vCPUs (Intel Xeon).", "r²SCAN+rVV10 single points that steer the search in the DFT code, 16 runs (61 atoms): 9 to 23 s each on one H100.", "search for sites and paths on the learned potential PET-OMAD-S v1.0.0, corrected to the DFT points so far, 12 runs (61 atoms): 128 to 481 s each on 8 vCPUs (AMD EPYC, Intel Xeon).", "r²SCAN+rVV10 points that settle a minimum, and its search for lower states, in the DFT code, 2 runs (61 atoms): 32 to 103 s each on one H100.", "r²SCAN+rVV10 points that settle a saddle, and its search for lower states, in the DFT code, 4 runs (61 atoms): 50 to 76 s each on one H100.", "r²SCAN+rVV10 single point of a clean slab, with the search for lower states, in the DFT code (60 atoms): 151 s on 16 vCPUs (AMD EPYC).", "r²SCAN+rVV10 states of a free atom in the DFT code (1 atoms): 36 s on 8 vCPUs (AMD EPYC).", "r²SCAN+rVV10 single point of a clean slab, for its band edges, in the DFT code (60 atoms): 16 s on one H200.", "r²SCAN+rVV10 single points for the adatom's vibrations in the DFT code, 3 runs (61 atoms): 18 to 36 s each on one H100.", "rev-vdW-DF2 relaxation of a clean slab, 2 runs (60 atoms): 60 to 90 s each on 16 vCPUs (AMD EPYC).", "rev-vdW-DF2 single point of a clean slab, with the search for lower states, in the DFT code (60 atoms): 99 s on 16 vCPUs (AMD EPYC).", "rev-vdW-DF2 states of a free atom in the DFT code (1 atoms): 15 s on 8 vCPUs (AMD EPYC).", "rev-vdW-DF2 points that settle a minimum, and its search for lower states, in the DFT code (61 atoms): 29 s on one H100.", "rev-vdW-DF2 points that settle a saddle, and its search for lower states, in the DFT code, 3 runs (61 atoms): 35 to 122 s each on one H100.", "PBEsol relaxation of a clean slab, 2 runs (60 atoms): 11 to 75 s each on 16 vCPUs (AMD EPYC).", "PBEsol single point of a clean slab, with the search for lower states, in the DFT code (60 atoms): 97 s on 16 vCPUs (AMD EPYC).", "PBEsol states of a free atom in the DFT code (1 atoms): 6 s on 8 vCPUs (AMD EPYC).", "PBEsol points that settle a minimum, and its search for lower states, in the DFT code, 2 runs (61 atoms): 25 to 29 s each on one H100.", "PBEsol points that settle a saddle, and its search for lower states, in the DFT code, 7 runs (61 atoms): 29 to 93 s each on one H100.", "PBEsol single points that steer the search in the DFT code, 8 runs (61 atoms): 11 to 18 s each on one H100.", "HSE06+D3(BJ) single point of a clean slab, with the search for lower states, in the DFT code (60 atoms): 39 s on one H200.", "HSE06+D3(BJ) states of a free atom in the DFT code (1 atoms): 37 s on 8 vCPUs (AMD EPYC 9755).", "HSE06+D3(BJ) single point of a clean slab, for its band edges, in the DFT code (60 atoms): 11 s on one H200.", "HSE06+D3(BJ) single points, with the search for lower states, in the DFT code (61 atoms): 118 s on one H100."]}